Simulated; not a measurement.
{"formula": "OsO2F3", "space_group": "Pc", "property": "band gap under pressure", "method": {"name": "r²SCAN+rVV10, from cells of slightly less and more volume with the shape and atoms relaxed, at 0 K", "program": "dft", "known_error": "In our tests of r²SCAN on nine mostly stiff crystals without moments, the gap's dE/d ln V was on average 1.0 eV from the measured one and its dE/dP 7 meV per GPa, though a soft crystal's error per GPa can be many times that."}, "notes": ["Its molecules, chains or layers are only weakly bound to one another, so the modulus, and any slope per GPa, is rough.", "The slopes leave out spin–orbit coupling, which can change them."], "caution": "Some of these results are doubtful; see the notes after them.", "structure": {"cell": {"a": 5.317, "b": 4.922, "c": 11.917, "beta": 99.42}, "sites": [["Os", "2a", 0, 0.0072, 0], ["Os", "2a", 0.3797, 0.4727, 0.7201], ["O", "2a", 0.4343, 0.3591, 0.3444], ["O", "2a", 0.516, 0.1682, 0.7511], ["O", "2a", 0.5797, 0.3777, 0.1429], ["O", "2a", 0.7659, 0.1248, 0.5572], ["F", "2a", 0.0482, 0.3608, 0.733], ["F", "2a", 0.1318, 0.1994, 0.1479], ["F", "2a", 0.2199, 0.3177, 0.5517], ["F", "2a", 0.3094, 0.1308, 0.9648], ["F", "2a", 0.8462, 0.3283, 0.9403], ["F", "2a", 0.9332, 0.1431, 0.3546]], "relaxed_in": "r²SCAN+rVV10", "starting_structure": "a measured one from the Crystallography Open Database"}, "values": {"gap_slope_with_pressure_meV_per_GPa": 9.7, "gap_slope_with_log_volume_eV": -0.22, "least_direct_gap_slope_with_log_volume_eV": -0.22, "hydrostatic_bulk_modulus_GPa": 22.3}, "ground_state": {"method": "r²SCAN+rVV10", "program": "dft", "energy_above_hull_meV_per_atom": 22, "band_gap_eV": 0.97, "band_gap_with_spin_orbit_eV": 0.95, "magnetic_order": "none"}, "notes_on_the_results": {"notes": ["With 2% less and more volume (steps of 0.02 in ln V), and the shape and atoms relaxed, the pressure changes by +0.49 and −0.40 GPa, which is a bulk modulus of 22.3 GPa. Each 1% of volume changes a by 0.43%, b by 0.35% and c by 0.25%, and the angles too.", "The r²SCAN+rVV10 gap changes by +4 meV when squeezed and by −5 meV when stretched, so dE/d ln V is −0.22 eV and dE/dP is 9.7 meV per GPa.", "The gap stays direct, so the least direct gap has nearly the same slope.", "A slope of under 1 eV in the volume is within the method's error, so even its sign is unsure.", "The remaining notes are on the crystal's structure and ground state.", "Its volume ends 5% smaller than in the measured structure from which it began. The calculation leaves out thermal and zero-point expansion.", "At its size, the gap in r²SCAN+rVV10 is typically 20 to 40% too narrow, by our tests, and can be under half the real one."]}, "run_times": {"this_property": ["r²SCAN+rVV10 relaxation in a fixed cell, 7 runs (24 atoms, 120 k-points): from 12 s (1 step) to 77 s (7 steps) on 16 vCPUs, summing to 4.9 min.", "r²SCAN+rVV10 single point with band energies, 3 runs (24 atoms, 80 k-points, bands at 42 k-points): 11 to 13 s each on 16 vCPUs (AMD EPYC), summing to 35 s.", "Together these used 87 vCPU-minutes."]}}